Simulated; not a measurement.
{"formula": "AgPdAs2O7", "space_group": "C2", "property": "relaxed structure and formation energy", "method": {"name": "r²SCAN", "program": "dft", "known_error": "On oxides and halides in our tests, it missed measured formation enthalpies by 0.07 eV per atom and volumes by 1% on average. Its competing phases and elements may have used any of our builds. Put on one zero, their energies agreed within 0.13 meV per atom in nine of ten, but about one magnetic run in fifty ended in another state."}, "notes": ["A learned potential took the relaxation's first steps, and DFT finished it. No distortion of lower symmetry was looked for, except any that an order of spins or orbitals brings, so the crystal may be unstable against one.", "The hull is built from a list of measured and predicted phases of these elements, in the same method. Most of those were relaxed by a learned potential and then loosely by DFT, which in a few left the potential's cell as it was.", "In our tests the cohesive energies of 22 transition metals missed by 0.4 eV per atom on average, and a compound carries its elements' errors in proportion.", "A label such as O1 counts that element's sites, in the structure's order.", "Our list of phases has no other structure of this formula, so none was compared.", "Its gap is called direct or indirect in the zone of the magnetic cell, which is twice as large as the crystal's primitive cell and folds its bands.", "r²SCAN can choose the wrong magnetic order, or give one to a crystal that really has none."], "caution": "Some of these results are doubtful; see the notes after them.", "structure": {"cell": {"a": 6.909, "b": 8.795, "c": 4.739, "beta": 98.82}, "sites": [["Ag", "2a", 0, 0, 0], ["Pd", "2a", 0, 0.6092, 0], ["As", "4c", 0.222, 0.272, 0.417], ["O", "2b", 0, 0.1992, 0.5], ["O", "4c", 0.1263, 0.7872, 0.2697], ["O", "4c", 0.1935, 0.4344, 0.2375], ["O", "4c", 0.2256, 0.6163, 0.7777]], "relaxed_in": "r²SCAN", "before_relaxation": {"source": "a calculated one from the Open Quantum Materials Database", "space_group": "C2", "cell": {"a": 6.936, "b": 8.754, "c": 4.797, "beta": 99.24}, "sites": [["Ag", "2a", 0, 0, 0], ["Pd", "2a", 0, 0.6081, 0], ["As", "4c", 0.2226, 0.2739, 0.4167], ["O", "2b", 0, 0.1965, 0.5], ["O", "4c", 0.1215, 0.7882, 0.2664], ["O", "4c", 0.1929, 0.4443, 0.2473], ["O", "4c", 0.2283, 0.6156, 0.7829]]}}, "values": {"formation_energy_eV_per_atom": -0.905, "energy_above_hull_meV_per_atom": 60, "cohesive_energy_eV_per_atom": 3.87, "band_gap_eV": 0.47, "gap_is_direct": false, "least_direct_gap_eV": 0.51, "density_g_per_cm3": 5.56, "volume_Å3_per_atom": 12.94, "magnetic_order": "antiferromagnetic", "kind_of_order_is_decided_in_this_method": true, "net_moment_μB_per_formula_unit": 0.0, "dimensions_of_bonding": 3, "is_polar": true, "nearest_neighbours_Å": {"As–O": 1.66, "Pd–O": 2.01, "Ag–O": 2.27}, "neighbours": {"Ag": "8 O (6 at 2.27 to 2.61 and 2 at 2.95 Å)", "Pd": "6 O (2 at 2.01, 2 at 2.12 and 2 at 2.23 Å) [PdO₆ octahedron, uneven bonds, angles 80 to 102°]", "As": "4 O at 1.66 to 1.76 Å [AsO₄ tetrahedron, angles 95 to 115°]", "O1": "2 As at 1.76 Å (137° apart) and 2 Ag at 2.95 Å", "O2 and O3": "1 As at 1.66 to 1.69 Å, 1 Pd at 2.12 to 2.23 Å and 1 Ag at 2.36 to 2.61 Å", "O4": "1 As at 1.72 Å, 1 Pd at 2.01 Å (As–O–Pd 123°) and 1 Ag at 2.27 Å"}, "shortest_distances_of_other_pairs_Å": {"Ag–Pd": 3.44}, "lowest_mixture_of_other_formulas": [{"formula": "AgAs2O6", "space_group": "C2/c", "share_of_atoms": 0.818, "formation_energy_eV_per_atom": -1.049, "structure_is_from": "our own calculations"}, {"formula": "PdO", "space_group": "P4_2/mmc", "share_of_atoms": 0.182, "formation_energy_eV_per_atom": -0.586, "structure_is_from": "the Materials Project"}], "energy_above_that_mixture_meV_per_atom": 60}, "notes_on_the_results": {"notes": ["Through its 8 O, Ag shares edges with 3 Pd and 2 As, and corners with 2 Ag and 6 As. Through its 6 O, Pd shares edges with 3 Ag, and corners with 6 As. Through its 4 O, As shares an edge with 1 Ag, and corners with 3 Ag, 3 Pd and 1 As (As–O–As 137°).", "The formation energy is relative to fcc Ag, fcc Pd (ferromagnetic in r²SCAN, unlike the real metal; the moments lower that metal by about 10 meV per Pd atom), black As (not its usual form) and O₂ molecules.", "Without a U, the gap in r²SCAN of a compound with moments on an open d shell can be several times too narrow."]}, "run_times": {"relaxation_and_ground_state": ["The learned potential PET-MAD, first guess at the structure, which DFT may not use (11 atoms): 14 s on 4 vCPUs (AMD EPYC).", "r²SCAN single point, 2 runs (11 atoms): 19 s (75 k-points, spin-polarised) and 19 s (200 k-points, light settings) on 4 vCPUs (AMD EPYC).", "r²SCAN single point, 15 runs (spin-polarised): from 10 s (11 atoms, 200 k-points, light settings) to 50 s (22 atoms, 360 k-points) on 16 vCPUs (AMD EPYC), summing to 5.5 min.", "r²SCAN relaxation (11 atoms, 288 k-points, spin-polarised, 8 steps): 43 s on 16 vCPUs (AMD EPYC).", "r²SCAN single point with band energies, 3 runs (22 atoms, 360 k-points, spin-polarised): from 78 s (bands at 15 k-points) to 2.2 min (bands at 146 k-points) on 16 vCPUs (AMD EPYC), summing to 5.2 min.", "Together these used 3.1 vCPU-hours."]}}